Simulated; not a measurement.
{"material": "amorphous Ta₆₈Al₂₅Zr₇ oxide", "family": "optical oxide films and glasses", "design": {"base": "Ta", "second": "Zr", "second_percent": 7, "third": "Al", "third_percent": 25, "fourth": null, "fourth_percent": 0}, "nominal_atomic_percent": {"Al": 7.78, "O": 68.9, "Ta": 21.15, "Zr": 2.18}, "method": "One cell of this glass, which learned potentials quenched from the melt and DFT then relaxed. One cell's values scatter about the glass's. Springs kept the hot anions from pairing. So fast a quench leaves more disorder than a real glass has, and the composition may really crystallise or unmix. VASP then calculated the cells in r²SCAN+rVV10 at one k-point, without spin. A cell counts as relaxed if no force is over 0.15 eV/Å. A learned potential proposes how the ions follow a strain or a field, and directions in which it slides are pinned. That can leave one cell's modulus a fifth too high. The moduli are Voigt's averages, an upper bound. Neighbours are counted within 1.32 times the cation's usual distance to its three nearest anions, and their means are over the cations. The mean bond length averages each kind of bond's median. The formation energy is from the elements' crystals and molecules, whose runs had their own cutoff and k-meshes, with no correction. The electrons' responses are plain r²SCAN's. The spectrum is of independent electrons on a finer mesh, with the empty bands raised by HSE06's shift. Tauc's line is fitted where α is 30,000 to 200,000 per cm, and no gap is given where it ends well below the cells' lowest transitions. The index is at 633 nm, from ε∞ in a finite field, with that spectrum's dispersion.", "check_against_measurements": {"summary": "Against measurements on dense films and bulk glasses of oxides and oxynitrides, this method's mean error, and its root-mean-square error in a change, were: density 1% low and 5% (45 cases); Young's modulus 18% low and 21% (29 cases); index 1% high and 3% (34 cases); dielectric constant κ 3% low and 37% (76 cases); Tauc gap 13% low and 23% (31 cases, and 1 with no value). Over amorphous materials of all sorts, they were 1% high and 2% for 50 bond lengths, and 1% high and 13% for 53 coordination numbers. No formation energy or thermal conductivity was compared.", "properties": {"density": {"bar": "met", "least_change_taken_as_resolved": "12%"}, "Young's modulus": {"bar": "missed, with an error in a change of 21% (23% among films), against a bar of 11% and 64% for predicting no change", "least_change_taken_as_resolved": "26%"}, "refractive index": {"bar": "missed, with an error in a change of 4.1% among films, against a bar of 3.5% and 19% for predicting no change", "least_change_taken_as_resolved": "7%"}, "dielectric constant κ": {"bar": "missed, with an error in a change of 37% (45% among films), against a bar of 15% and 90% for predicting no change", "least_change_taken_as_resolved": "57%"}, "Tauc gap": {"bar": "missed, with an error in a change of 23%, against a bar of 9% and 39% for predicting no change", "least_change_taken_as_resolved": "26%"}, "mean bond length": {"bar": "missed, with an error in a change of 2.7% among films, against a bar of 2% and 22% for predicting no change", "least_change_taken_as_resolved": "4%"}, "mean coordination number": {"bar": "missed, with an error in a change of 13% (15% among films), against a bar of 10% and 69% for predicting no change", "least_change_taken_as_resolved": "17%"}}}, "atoms_in_the_cell": {"Al": 8, "O": 71, "Ta": 22, "Zr": 2}, "density_g_per_cm3": 6.964, "youngs_modulus_gpa": 107.963, "mean_coordination": 5.5, "mean_bond_length_angstrom": 1.95, "formation_energy_ev_per_atom": -3.101, "static_dielectric_constant": 16.758, "refractive_index": 2.05, "tauc_gap_ev": 4.622, "bulk_modulus_gpa": 99.245, "shear_modulus_gpa": 40.935, "electronic_dielectric_constant": 4.043, "hse06_gap_between_levels_at_gamma_ev": 4.538, "failures": [], "structure_from_the_learned_potential": {"cubic_cell_side_angstrom": 10.987, "positions_angstrom": {"Al": [[9.101, 9.487, 7.111], [0.868, 4.558, 4.539], [6.671, 9.682, 1.695], [8.315, 7.412, 2.776], [1.709, 10.225, 5.544], [1.447, 3.392, 1.435], [1.447, 6.545, 1.132], [5.21, 7.063, 9.093]], "O": [[6.206, 10.867, 6.265], [9.412, 3.662, 4.192], [8.033, 8.484, 6.138], [0.769, 3.198, 5.688], [6.611, 3.617, 3.551], [2.608, 10.872, 10.375], [3.465, 10.408, 5.059], [4.227, 8.623, 8.913], [7.07, 3.18, 10.558], [6.056, 6.68, 7.484], [1.541, 10.723, 3.65], [1.171, 2.734, 8.366], [6.832, 7.617, 9.696], [6.028, 9.664, 3.361], [9.536, 8.445, 3.527], [9.095, 0.179, 6.458], [1.558, 9.262, 1.394], [6.369, 2.916, 6.341], [7.14, 1.276, 8.565], [3.058, 7.214, 0.817], [10.198, 9.977, 1.657], [2.75, 7.047, 5.781], [0.03, 0.494, 9.306], [4.678, 5.749, 2.663], [0.211, 1.052, 0.737], [0.367, 6.482, 10.798], [2.896, 1.997, 5.045], [4.1, 5.662, 8.459], [2.559, 2.276, 2.306], [9.262, 6.086, 8.983], [5.163, 6.082, 10.656], [10.823, 3.493, 0.615], [9.908, 8.686, 10.305], [3.765, 3.339, 7.229], [8.236, 9.714, 8.601], [9.129, 5.864, 2.663], [4.309, 3.418, 0.639], [8.456, 2.587, 2.054], [7.843, 8.371, 1.346], [0.444, 4.098, 2.847], [10.289, 1.166, 3.467], [10.438, 8.344, 7.428], [0.883, 0.684, 6.165], [5.793, 1.46, 1.258], [6.754, 4.455, 8.469], [3.54, 8.097, 3.397], [7.704, 1.538, 4.623], [8.679, 4.895, 0.421], [2.565, 5.037, 4.185], [3.028, 0.584, 7.739], [0.681, 8.857, 4.982], [8.851, 2.73, 6.517], [3.624, 10.96, 1.777], [1.356, 8.819, 9.491], [5.185, 8.855, 1.062], [2.058, 2.479, 10.823], [7.894, 5.419, 5.912], [6.845, 10.316, 10.932], [5.197, 8.121, 5.516], [0.762, 7.189, 2.608], [4.856, 1.237, 9.953], [5.061, 1.093, 3.798], [0.251, 6.016, 5.346], [2.218, 4.955, 1.107], [2.04, 9.242, 7.031], [8.716, 1.047, 10.959], [5.131, 5.394, 5.509], [9.61, 3.191, 9.257], [7.754, 0.119, 2.326], [1.082, 6.48, 8.039], [7.028, 7.07, 3.908]], "Ta": [[0.251, 8.919, 3.058], [5.255, 9.887, 4.979], [6.858, 1.377, 10.482], [7.422, 1.284, 6.748], [0.204, 2.228, 9.925], [3.862, 6.3, 4.39], [2.312, 2.152, 6.932], [5.189, 4.693, 7.392], [3.693, 1.486, 0.353], [6.663, 1.771, 3.01], [10.765, 7.214, 9.211], [7.93, 8.909, 10.238], [0.99, 7.364, 6.354], [3.506, 8.866, 1.72], [4.168, 5.257, 0.934], [8.311, 4.463, 9.643], [2.824, 9.802, 8.702], [6.92, 7.094, 5.789], [7.755, 3.753, 5.112], [9.518, 0.809, 1.778], [3.051, 0.951, 3.536], [9.568, 4.19, 2.068]], "Zr": [[10.302, 1.761, 5.375], [0.472, 10.138, 10.858]]}}, "structure_relaxed_by_dft": {"cubic_cell_side_angstrom": 10.956, "positions_angstrom": {"Al": [[9.109, 9.464, 7.094], [0.921, 4.563, 4.527], [6.677, 9.676, 1.68], [8.256, 7.407, 2.797], [1.689, 10.194, 5.518], [1.415, 3.369, 1.426], [1.444, 6.521, 1.142], [5.201, 7.048, 9.064]], "O": [[6.196, 10.818, 6.266], [9.341, 3.641, 4.197], [8.051, 8.478, 6.098], [0.757, 3.214, 5.678], [6.559, 3.593, 3.563], [2.591, 10.835, 10.334], [3.433, 10.364, 5.024], [4.254, 8.616, 8.88], [7.036, 3.2, 10.568], [6.044, 6.665, 7.468], [1.513, 10.686, 3.626], [1.089, 2.676, 8.341], [6.831, 7.576, 9.674], [6.087, 9.614, 3.352], [9.48, 8.441, 3.53], [9.088, 0.184, 6.444], [1.554, 9.203, 1.386], [6.334, 2.894, 6.356], [7.146, 1.274, 8.578], [3.066, 7.17, 0.8], [10.158, 9.962, 1.638], [2.775, 7.025, 5.72], [10.934, 0.425, 9.25], [4.692, 5.689, 2.622], [0.279, 0.987, 0.719], [0.369, 6.441, 10.776], [2.874, 2.012, 5.025], [4.046, 5.687, 8.439], [2.554, 2.273, 2.274], [9.224, 6.102, 8.961], [5.183, 6.06, 10.614], [10.715, 3.363, 0.696], [9.897, 8.638, 10.274], [3.711, 3.34, 7.229], [8.214, 9.683, 8.563], [9.077, 5.867, 2.72], [4.277, 3.39, 0.578], [8.383, 2.58, 2.065], [7.814, 8.332, 1.342], [0.444, 4.111, 2.859], [10.292, 1.229, 3.427], [10.44, 8.322, 7.422], [0.871, 0.685, 6.14], [5.752, 1.438, 1.278], [6.682, 4.444, 8.481], [3.6, 8.081, 3.361], [7.68, 1.516, 4.628], [8.672, 4.899, 0.465], [2.609, 5.01, 4.16], [3.011, 0.584, 7.711], [0.657, 8.831, 4.97], [8.806, 2.732, 6.509], [3.585, 10.938, 1.761], [1.382, 8.754, 9.455], [5.181, 8.906, 0.997], [1.996, 2.477, 10.766], [7.912, 5.429, 5.926], [6.912, 10.329, 10.901], [5.191, 8.126, 5.514], [0.752, 7.16, 2.613], [4.857, 1.228, 9.928], [5.045, 1.022, 3.816], [0.262, 6.006, 5.302], [2.196, 4.924, 1.103], [2.048, 9.2, 6.992], [8.784, 1.136, 10.87], [5.157, 5.363, 5.496], [9.553, 3.248, 9.243], [7.764, 0.148, 2.286], [1.099, 6.408, 7.989], [6.951, 7.026, 3.9]], "Ta": [[0.231, 8.904, 3.04], [5.246, 9.889, 4.942], [6.828, 1.398, 10.477], [7.414, 1.262, 6.757], [0.113, 2.162, 9.905], [3.914, 6.279, 4.35], [2.259, 2.146, 6.914], [5.135, 4.68, 7.392], [3.638, 1.479, 0.333], [6.653, 1.751, 3.013], [10.774, 7.167, 9.168], [7.937, 8.87, 10.206], [1.019, 7.338, 6.32], [3.509, 8.845, 1.676], [4.147, 5.234, 0.895], [8.26, 4.508, 9.655], [2.832, 9.769, 8.657], [6.914, 7.093, 5.792], [7.679, 3.761, 5.143], [9.523, 0.866, 1.731], [3.03, 0.948, 3.53], [9.517, 4.19, 2.143]], "Zr": [[10.253, 1.786, 5.346], [0.469, 10.07, 10.808]]}}, "run_times": ["melt and quench on the learned potential PET-MAD-S 1.6 (with VASP's single points, to correct its pressure), 6 runs (99 to 103 atoms): 3,471 to 6,183 s each on 4 vCPUs (AMD EPYC, Intel Xeon).", "r²SCAN+rVV10 relaxation in VASP, 6 runs (99 to 103 atoms): 347 to 1,355 s each on 16 vCPUs (AMD EPYC, Intel Xeon).", "r²SCAN response to a field in VASP, 4 runs (99 to 103 atoms): 1,469 to 2,525 s each on 16 vCPUs (AMD EPYC).", "r²SCAN+rVV10 force constants in VASP, 4 runs (99 to 103 atoms): 502 to 973 s each on 16 vCPUs (AMD EPYC, Intel Xeon).", "r²SCAN+rVV10 elastic constants in VASP, 6 runs (99 to 103 atoms): 723 to 1,496 s each on 16 vCPUs (AMD EPYC, Intel Xeon).", "HSE06 levels in VASP, 4 runs (99 to 103 atoms): 234 to 315 s each on 16 vCPUs (AMD EPYC, Intel Xeon).", "r²SCAN optical spectrum in VASP, 4 runs (99 to 103 atoms): 503 to 949 s each on 16 vCPUs (AMD EPYC, Intel Xeon)."]}